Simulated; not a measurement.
{"formula": "EuI2", "space_group": "P2_1/c", "property": "relaxed structure and formation energy", "method": {"name": "r²SCAN+rVV10", "program": "our DFT code"}, "notes": ["The values with spin–orbit coupling rest on a further run, with no atom moved and the spins started along c. All the others leave it out. In our tests on six compounds, our DFT code and VASP differed by 0.01 eV per atom on average in the coupling's effect on the formation energy.", "The hull is built from a list of measured and predicted phases of these elements, in the same method. Most of those were relaxed by a learned potential and then loosely by DFT, which in a few left the potential's cell as it was.", "A label such as I1 counts that element's sites, in the structure's order.", "r²SCAN can make the volume of a compound of divalent Eu 5% too small.", "With spin–orbit coupling a gap in r²SCAN+rVV10 is usually too narrow, so it needn't be nearer the real one than the gap without.", "r²SCAN+rVV10 can choose the wrong magnetic order, or give one to a crystal that really has none."], "values": {"formation_energy_eV_per_atom": -1.852, "energy_above_hull_meV_per_atom": 0, "cohesive_energy_eV_per_atom": 3.62, "band_gap_eV": 1.39, "gap_is_direct": false, "least_direct_gap_eV": 1.42, "density_g_per_cm3": 5.64, "volume_Å3_per_atom": 39.82, "magnetic_order": "ferromagnetic", "kind_of_order_is_decided_in_this_method": true, "net_moment_μB_per_formula_unit": 7.0, "formation_energy_with_spin_orbit_eV_per_atom": -1.828, "band_gap_with_spin_orbit_eV": 1.1, "dimensions_of_bonding": 3, "is_polar": false, "nearest_neighbours_Å": {"Eu–I": 3.24}, "neighbours": {"Eu": "7 I at 3.24 to 3.37 Å", "I1": "4 Eu at 3.31 to 3.37 Å", "I2": "3 Eu (2 at 3.24 and 1 at 3.35 Å)"}, "lowest_mixture_of_other_formulas": [{"formula": "Eu2I5", "space_group": "P2_1/m", "share_of_atoms": 0.778, "formation_energy_eV_per_atom": -1.647, "structure_is_by_analogy": true}, {"formula": "EuI", "space_group": "P-6m2", "share_of_atoms": 0.222, "formation_energy_eV_per_atom": -1.441, "structure_is_by_analogy": true}], "energy_above_that_mixture_meV_per_atom": -251}, "measured": ["Measured at an unlisted temperature: a = 7.640 Å, b = 8.260 Å, c = 7.880 Å and β = 98.00° (Zeitschrift für Kristallographie, 1969; COD 9008162). The relaxed volume is 3.0% smaller. In the measured cell, the relaxed fractional coordinates put every atom within 0.06 Å of its measured place.", "Measured: density 5.5 g/cm³ (monoclinic, 298 K).", "Measured: formation enthalpy -574.6 kJ/mol, or -1.985 eV/atom (298 K, Knudsen effusion).", "Measured: formation enthalpy -574.6 kJ/mol (298 K, Knudsen effusion).", "Measured: volume 41.04 Å³/atom (diffraction)."], "structure": {"cell": {"a": 7.501, "b": 8.219, "c": 7.823, "beta": 97.83}, "sites": [["Eu", "4e", 0.2106, 0.055, 0.3079], ["I", "4e", 0.0816, 0.7266, 0.5033], ["I", "4e", 0.4008, 0.1072, 0.7172]], "relaxed_in": "r²SCAN+rVV10", "before_relaxation": {"source": "a measured one from the Crystallography Open Database", "space_group": "P2_1/c", "cell": {"a": 7.64, "b": 8.26, "c": 7.88, "beta": 98}, "sites": [["Eu", "4e", 0.2138, 0.0527, 0.3052], ["I", "4e", 0.0765, 0.73, 0.5049], ["I", "4e", 0.4009, 0.1093, 0.7158]]}}, "notes_on_the_results": {"notes": ["DFT reaches this structure both by itself and after a learned potential has taken the relaxation's first steps. No distortion of lower symmetry was looked for, except any that an order of spins or orbitals brings, so the crystal may be unstable against one.", "Through its 7 I, Eu shares edges with 7 Eu, and corners with 4 Eu.", "The formation energy is relative to distorted bcc Eu (antiferromagnetic in r²SCAN+rVV10) and solid I₂.", "Another structure of this formula, a measured one (COD 2017368) in space group Pnma, lies 4 meV per atom below the crystal, which counts as a tie, and its volume is about 3% larger.", "The band gap is indirect, from Γ to the zone-boundary point k = (0.5, 0, 0). Both edges of the gap belong to the majority spin. The least direct gap within one spin lies at the zone-boundary point k = (0.5, 0, 0). r²SCAN puts europium's filled 4f states too high, so the real gap may be much wider than r²SCAN's. Here k is in the reciprocal axes of the conventional cell."], "on_the_method": {"known_error": "On compounds with a large volume per atom in our tests, it missed measured formation enthalpies by 0.06 eV per atom and volumes by 1.7% on average. Its competing phases and elements may have used any of our builds. Put on one zero, their energies agreed within 0.13 meV per atom in nine of ten, but about one magnetic run in fifty ended in another state."}}, "run_times": {"relaxation_and_ground_state": ["Our DFT code, r²SCAN+rVV10 single point, 9 runs (12 atoms, spin-polarised): from 20 s (16 k-points, light settings) to 29 s (3×3×3 k-mesh) on 4 vCPUs (AMD EPYC), summing to 3.7 min.", "Our DFT code, r²SCAN+rVV10 single point, 10 runs (spin-polarised, light settings): from 9 s (24 atoms, 8 k-points) to 23 s (48 atoms, 4 k-points) on 16 vCPUs (AMD EPYC), summing to 1.9 min.", "Our DFT code, r²SCAN+rVV10 relaxation, 7 runs (spin-polarised): from 13 s (12 atoms, 16 k-points, 4 steps) to 2.1 min (48 atoms, 32 k-points, 2 steps) on 16 vCPUs, summing to 5.8 min.", "Our DFT code, r²SCAN+rVV10 single point with band energies, 3 runs (12 atoms, spin-polarised): from 11 s (16 k-points, bands at 14 k-points) to 44 s (128 k-points, bands at 48 k-points) on 16 vCPUs (AMD EPYC), summing to 95 s.", "Our DFT code, r²SCAN+rVV10+SOC single point with band energies, 2 runs (12 atoms, 16 k-points): 38 s (bands at 14 k-points) and 38 s (with a search for the band edges over many further k-points) on 16 vCPUs (AMD EPYC).", "Together these used 3.1 vCPU-hours."]}}